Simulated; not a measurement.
{"fragment": "Cu(dmap)2", "formula": "CuC10H24N2O2", "covered_by": "C2H5*, 10 in the cell, or 5.5 a nm²", "abbreviations": {"dmap": "1-dimethylamino-2-propoxide, C5H12NO"}, "face": "θ-CuAl₂(001)", "about": "Part of a network of reactions for the thermal atomic layer deposition of CuAl2 on itself. The slab was cut from the crystal at rev-vdW-DF2's lattice (a = 6.044, c = 4.870 Å), and is 7.1 Å thick, with its lowest 55% of atoms held and Al outermost. In rev-vdW-DF2 it had the lowest surface energy of 29 endings of 9 low-index faces that aren't polar, each in its smallest cell, at chemical potentials midway between those of the film's equilibria with its two neighbouring solids. In rev-vdW-DF2's tests of this slab with Cl, CO and an adatom, a finer k-mesh than the energies' moved an energy of adsorption by up to 0.07 eV (5.8%), a wider cell (where the site was the same) by 0.02 eV (1.8%), and more held layers by 0.10 eV (8.0%), where the percentages are of those energies' mean size. The film is taken to be this form of the crystal, though it may grow in another, or be amorphous.", "method": "Plane-wave PAW DFT in our DFT code. rev-vdW-DF2 made the structures and vibrations, from starts that learned potentials proposed, and r²SCAN+rVV10, optB88-vdW and RPBE are single points on those structures. optB88-vdW is close kin to rev-vdW-DF2, so their agreement shows little. RPBE has no dispersion, so it binds large fragments too weakly, to the slab and to each other. A star marks what is adsorbed. Energies are electronic, with no zero-point energy unless they say so. PET-MAD ran with D3 dispersion. The slab is Al80Cu30, with its lowest 60 atoms held, in a cell of 1.83 nm² by 30 Å, with a dipole correction. Its k-mesh is 2×2 shifted for structures and 3×3 for energies, which are extrapolated from a Gaussian smearing of 0.2 eV. Each energy had a search for lower electronic states. rev-vdW-DF2's also tested for a magnet, and the other methods have spin only where it found one. In a bond or a structure the slab's atoms are marked (s) and the layer's (l), and z is from the slab's highest atom under the layer alone. Atoms count as bonded within 1.22 times the sum of their covalent radii plus 0.1 Å, and hollows of different stacking aren't told apart. Wavenumbers are with the slab held still, so by the reduced mass the stretch of a bond to one of its atoms is too low, by up to about half where that atom is much the lighter. The layer is held still too, so the stretch of a heavy atom's bond to one of its light atoms can be several times too low. The layer's copies are spectators, and whatever the equation names is added to them. Every structure has that same count, which stay whole on the slab but are arranged anew, and its energy is taken against the layer alone, as its own search arranged it, which needn't be the lowest way. What is added can squeeze the spectators into the rest of a small cell, which can cost more than on a wide face at this coverage. Only a metal atom that is added, bare or in a complex, may bond to spectators, and not if one of its ligands is their like. Any other bond to one counts as another species, and so as another step. Whether such a layer would form, or last at a process's temperature, isn't tested here.", "the_layer_alone_in_rev-vdW-DF2": {"copies_by_their_bonds": {"C to 1 Al": 10}, "it_rebuilds_the_face": "It moves atoms of the slab by up to about 1.0 Å."}, "known_errors": ["Against 9 binding energies of H, O and small molecules on Ru, Rh and Ir, derived from measurements, the mean absolute error was 0.33 eV (29% of the mean size) in rev-vdW-DF2, 0.49 (43%) in r²SCAN+rVV10, 0.33 (29%) in optB88-vdW and 0.29 (25%) in RPBE. In rev-vdW-DF2, all of them were too strong. RPBE's error is mostly that of NH₃ and two alkanes, which it binds too weakly or not at all. In rev-vdW-DF2, 7 differences between them of over 0.2 eV (0.61 on average) were 25% off, and 100% had the right sign. So rev-vdW-DF2 missed our pass mark (0.2 eV and 25%, with differences under 50% off and 85% right in sign). Trends between faces are barely tested. No measured case had a halogen, a precursor or a large ligand, or was on Mo or a compound.", "In all 26 whole reactions that were checked against tabulated enthalpies (of metal halides, carbonyls and RuO₄), all four methods put the way from the gaseous precursor to the film too far uphill, by a mean 1.6 to 1.9 eV a molecule (47% to 57% of the mean size). Their spread doesn't show this error, and how it's shared among the steps is unknown.", "That check is of clean faces. Among spectators only two values were checked, water's binding among O on Ru and CO's barrier to burning among O on Rh (with 0.44 of a layer, against the measured 0.5), and the mean absolute error was 0.18 eV (20% of the mean size) in rev-vdW-DF2, 0.33 (37%) in r²SCAN+rVV10, 0.18 (21%) in optB88-vdW and 0.27 (30%) in RPBE. These are too few for a pass.", "A lower arrangement may exist. A fragment that is no step's reactant has seldom had such a start.", "Of 161 random states and tops on covered faces, a search twice as long from another seed found one lower by over 0.1 eV for 29 (18%), by 1.12 eV at most, and only a higher one for 25. It found one for 1 of the 2 that had none.", "In 14 random cases with no spin in the narrower cells, VASP's r²SCAN+rVV10 gave the saddles' heights over their two ends within 0.008 eV of this program's on average (1.0% of their mean size), and 0.04 eV at worst."], "search": "The learned potential PET-MAD relaxed 112 starts, and then 160 changes to the lowest. The starts brought the free molecule down onto the layer or into a hole in it, or took its poses from the clean face, so a lower form may lie behind a barrier. One more had DFT's state on the clean face, held while the spectators settled. Some were set aside, as it broke up (18 starts); one of the slab's atoms left its site (14 starts); two spectators came within bonding distance (4 starts); a spectator rose out of contact with the slab (1 start). Another learned potential relaxed the lowest again. DFT relaxed 4 of the proposed structures.", "reaction": "Cu(dmap)2(g) → Cu(dmap)2*", "its_energy_eV": {"covered": {"rev-vdW-DF2": -0.97, "r²SCAN+rVV10": -1.42, "optB88-vdW": -1.24, "RPBE": 3.01, "range": "4.43 eV, 267% of their mean size (0.45 eV without RPBE)", "signs": "differ, but only by RPBE's"}, "clean": {"rev-vdW-DF2": -4.84, "r²SCAN+rVV10": -5.05, "optB88-vdW": -5.02, "RPBE": -2.65}}, "rise_from_the_clean_face_eV": {"rev-vdW-DF2": 3.87, "r²SCAN+rVV10": 3.64, "optB88-vdW": 3.77, "RPBE": 5.66, "range": "2.02 eV, 48% of their mean size (0.23 eV without RPBE)", "signs": "agree"}, "in_rev-vdW-DF2": {"bonded": "Cu to 3 Al; O to 1 Al; O to 2 Al", "bonded_on_the_clean_face": "Cu to 4 Al and 1 Cu; O to 1 Al; N to 1 Al; O to 2 Al", "bonds_to_the_slab_Å": {"Cu1–Al(s)": [2.45, 2.5, 2.56], "O8–Al(s)": [1.84], "O27–Al(s)": [1.89, 1.93]}, "own_bonds_Å": {"C2–C6": 1.53, "Cu1–O8": 2.18, "C6–O8": 1.46, "C6–C9": 1.55, "C9–N12": 1.47, "N12–C13": 1.46, "N12–C17": 1.46, "C21–C25": 1.52, "C25–O27": 1.46, "C25–C28": 1.53, "Cu1–N31": 2.1, "C28–N31": 1.48, "N31–C32": 1.47, "N31–C36": 1.48}, "bader_charge_e": -2.11, "bader_charges_e": {"Cu1": -0.44, "C2": 0.02, "C6": 0.48, "O8": -1.3, "C9": 0.32, "N12": -0.93, "C13": 0.33, "C17": 0.33, "C21": 0.01, "C25": 0.44, "O27": -1.45, "C28": 0.3, "N31": -0.95, "C32": 0.3, "C36": 0.29}, "work_function_eV": {"the_layer_alone": 4.19, "with_it": 3.27}, "to_the_nearest_spectators_Å": ["H5–H(l) 1.90", "H29–H(l) 1.90", "H26–H(l) 1.97"], "structure_Å": "Cu1 0.00 0.00 1.42; C2 -2.60 -1.29 4.03; H3 -1.52 -1.37 4.20; H4 -3.09 -1.27 5.02; H5 -2.93 -2.20 3.52; C6 -2.93 -0.03 3.24; H7 -3.97 -0.05 2.88; O8 -2.08 0.07 2.06; C9 -2.80 1.22 4.15; H10 -2.06 1.02 4.96; H11 -2.41 2.06 3.56; N12 -4.05 1.66 4.78; C13 -3.84 2.93 5.47; H14 -3.10 2.84 6.31; H15 -4.79 3.28 5.90; H16 -3.47 3.69 4.78; C17 -4.61 0.70 5.73; H18 -4.88 -0.24 5.24; H19 -5.52 1.13 6.17; H20 -3.90 0.48 6.57; C21 2.18 4.32 2.50; H22 2.96 4.30 3.27; H23 1.27 4.74 2.94; H24 2.53 5.00 1.70; C25 1.93 2.92 1.96; H26 2.90 2.43 1.75; O27 1.23 2.99 0.68; C28 1.20 2.17 3.07; H29 0.17 2.54 3.15; H30 1.73 2.45 4.01; N31 1.16 0.69 3.03; C32 2.52 0.16 2.95; H33 2.50 -0.93 3.10; H34 3.15 0.61 3.75; H35 2.96 0.38 1.97; C36 0.61 0.25 4.34; H37 1.28 0.59 5.15; H38 -0.38 0.67 4.49; H39 0.56 -0.85 4.36; Al(s) 0.50 1.62 -0.41; Al(s) -2.25 -0.21 0.24; Al(s) 0.55 -1.17 -0.66; Al(s) 1.51 4.36 -0.64; H(l) -3.63 -3.36 2.20; H(l) -1.17 3.07 1.91; H(l) 4.59 3.43 1.97"}, "doubts": ["Some of these results are doubtful; see the notes after them."], "notes_on_the_results": {"doubts": ["Cu(dmap)2*, with the layer, moves an atom of the slab by about 1.17 Å, so it doesn't simply lie on the face as that was cut.", "In rev-vdW-DF2 1 of 4 starts of Cu(dmap)2* didn't stay as they were. The lowest of those became Cu(dmap)* + dmap*, 0.39 eV above the given state, which may be short-lived.", "On PET-MAD 33 of 112 starts of Cu(dmap)2* broke up, so it may split where it reaches the slab, as most of those starts put it in a ready hole in the layer. Its state is only the lowest that stayed whole.", "Cu(dmap)2* on the clean face is 0.27 eV higher in rev-vdW-DF2 in the lowest pose found with no bond past the usual limit."]}, "run_times": ["a search for a fragment's layers with the learned potential PET-MAD (250 atoms): 13,438 s on 16 vCPUs (AMD EPYC).", "anneals by molecular dynamics, and relaxations with a learned potential, and not DFT (180 atoms): 145 s on one shared H100.", "relaxations with a learned potential, and not DFT, 2 runs (180 to 219 atoms): 3 s each on one shared H100.", "rev-vdW-DF2 relaxation of a slab in our DFT code, 9 runs (180 to 219 atoms): 148 to 1,339 s each on 16 vCPUs (AMD EPYC, Intel Xeon).", "rev-vdW-DF2 single point on a slab in our DFT code, with a search for lower electronic states, 3 runs (180 atoms): 55 to 432 s each on 16 vCPUs (AMD EPYC).", "a search for a fragment's poses with the learned potential PET-MAD (149 atoms): 1,717 s on 16 vCPUs (AMD EPYC).", "a search for a fragment's poses among spectators with the learned potential PET-MAD (219 atoms): 7,949 s on 16 vCPUs (AMD EPYC).", "a search for spectators' places around a held fragment with the learned potential PET-MAD (219 atoms): 831 s on 16 vCPUs (AMD EPYC).", "r²SCAN+rVV10 single point on a slab in our DFT code, with a search for lower electronic states (180 atoms): 367 s on 16 vCPUs (AMD EPYC).", "optB88-vdW single point on a slab in our DFT code, with a search for lower electronic states (180 atoms): 122 s on 16 vCPUs (AMD EPYC).", "RPBE single point on a slab in our DFT code, with a search for lower electronic states (180 atoms): 111 s on 16 vCPUs (AMD EPYC).", "rev-vdW-DF2 single point on a slab in our DFT code, with a search for lower electronic states, 2 runs (219 atoms): 217 to 1,214 s each on 32 vCPUs (AMD EPYC, Intel Xeon).", "rev-vdW-DF2 force constants of an adsorbate by finite differences in our DFT code, 7 runs (219 atoms): 1,195 to 4,232 s each on 16 vCPUs (AMD EPYC, Intel Xeon).", "r²SCAN+rVV10 single point on a slab in our DFT code, with a search for lower electronic states, 2 runs (219 atoms): 291 to 929 s each on 32 vCPUs (Intel Xeon).", "optB88-vdW single point on a slab in our DFT code, with a search for lower electronic states, 2 runs (219 atoms): 77 to 307 s each on 32 vCPUs (AMD EPYC).", "RPBE single point on a slab in our DFT code, with a search for lower electronic states, 2 runs (219 atoms): 59 to 204 s each on 32 vCPUs (AMD EPYC).", "rev-vdW-DF2 relaxation with a molecule's height held in our DFT code, with the learned potential PET-MAD choosing the steps, 2 runs (219 atoms): 1,045 to 1,324 s each on 16 vCPUs (AMD EPYC, Intel Xeon)."]}